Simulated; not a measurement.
{"formula": "Ba2LaNbO6", "space_group": "Fm-3m", "property": "refractive index and optical absorption", "method": {"name": "r²SCAN by independent particles, moved to HSE06's gap, without excitons, local fields, phonons or spin–orbit coupling", "program": "dft", "known_error": "In our tests on 54 crystals with direct gaps over 1.2 eV, it missed the refractive index measured below the gap by 3% on average, while Abbe numbers were about a quarter too high, and absorption near the edge was often only half the measured."}, "notes": ["r²SCAN misplaces the f levels of La, so the transitions from or to them are unreliable.", "The onsets share the error of HSE06's gap. In our tests on 35 oxides of early transition metals to which it gave over 4 eV, HSE06's gap was always wider than the measured one, mostly an edge of absorption, by 1.0 eV on average.", "Coordinates of k are in the reciprocal axes of the conventional cell.", "The remaining notes are on the crystal's structure and ground state.", "In a wide-gap oxide of Ti, V, Nb, Ta, Mo or W, the gap in r²SCAN is typically 0 to 15% below the measured edge of absorption, by our tests."], "caution": "The crystal's structure or ground state is in some doubt; see the notes after the results.", "structure": {"cell": {"a": 8.697}, "sites": [["Ba", "8c", 0.25, 0.25, 0.25], ["La", "4a", 0, 0, 0], ["Nb", "4b", 0.5, 0.5, 0.5], ["O", "24e", 0.2709, 0, 0]], "relaxed_in": "r²SCAN", "starting_structure": "a calculated one from the Materials Project"}, "values": {"refractive_index_at_long_wavelengths": 2.05, "electronic_permittivity": 4.2, "refractive_index_at_589_nm": 2.1, "abbe_number": 30, "onset_of_direct_absorption_at_1_per_μm_eV": 4.67, "onset_above_band_gap_eV": 0.14, "onset_of_direct_absorption_at_10_per_μm_eV": 5.54, "direct_absorption_at_589_nm_per_μm": 0, "efficiency_of_an_ideal_solar_cell_0.5_μm_thick_by_direct_absorption_percent": 0.0}, "ground_state": {"method": "r²SCAN", "program": "dft", "energy_above_hull_meV_per_atom": 26, "magnetic_order": "none"}, "notes_on_the_results": {"notes": ["Every transition is moved up by 0.93 eV, which makes the least direct gap 4.55 eV, as in HSE06. That is also its band gap, to within 0.02 eV.", "The transition across r²SCAN's least direct gap, at a point near k = (0.48, 0, 0), is forbidden or nearly so: its Kane energy 2|p|²/m is under 0.01 eV. The first transition at that point whose mean Kane energy is 1 eV or more lies 1.19 eV higher.", "Up to 12 eV, the mean ε₂, smoothed by 0.1 eV, has peaks of 8.1 at 6.1 eV, 5.5 at 7.9 eV and 5.3 at 10.3 eV.", "The remaining notes are on the crystal's structure and ground state.", "The crystal lies 26 meV per atom above another structure of this formula, a measured one (COD 1528503) in space group C2/m."]}, "run_times": {"this_property": ["HSE06 single point with band energies (10 atoms, 3×3×3 k-mesh, bands at 5 k-points): 11 s on 16 vCPUs (Intel Xeon).", "r²SCAN single point with independent-particle optics (10 atoms, 5×5×5 k-mesh, 101 bands, k·p interpolation between the k-points): 37 s on 4 vCPUs (Intel Xeon).", "r²SCAN single point with independent-particle optics (10 atoms, 5×5×5 k-mesh, 1 k-point for the optics, 47 empty bands): 11 s on 4 vCPUs (Intel Xeon).", "Together these used 6.1 vCPU-minutes."]}}